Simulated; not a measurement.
{"formula": "Ca2Mg(PO4)2·2H2O", "space_group": "P-1", "property": "point defect", "of": {"defect": "Yb on Ca's site"}, "method": {"name": "r²SCAN supercell at one k-point, searched from several starting structures in PBEsol, corrected for its size, and set against HSE06's band edges", "program": "VASP 6.6.1, with our DFT code for the band edges and the permittivity, and pydefect 0.10.1 for the correction", "known_error": "Levels of a 4f shell weren't checked against measurement, but in r²SCAN Eu's lay 1.1 and 2.9 eV nearer the valence band, in two crystals, than an empirical model of spectra puts them; formation energies were 0.5 eV off for Schottky and Frenkel pairs, nearly all in halides, and a like calculation of neutral oxygen vacancies was 0.8 eV off."}, "notes": ["Charges from +2 to −2 were calculated, in a supercell of 95 atoms whose images lie 10.1 Å apart. There, at one mean-value k-point, away from Γ, VASP relaxed 15 defect structures with PBEsol, and then, with r²SCAN, the best at each charge that the defect held. A relaxation stops, often at its first step in the second functional, once it is predicted to gain under 4 meV more in the first or 8 meV in the second, and that gain is counted. One that runs out of steps may have up to 50 meV left. The size correction (after Kumagai and Oba) uses a static permittivity of 7.0 to 9.0 by axis.", "An electron that might trap itself beside it wasn't sought. Only the nearest neighbours are listed, so longer bonds may be left out.", "The remaining notes are on the crystal's structure and ground state.", "The gap in r²SCAN is typically 20 to 30% too narrow, by our tests."], "caution": "Some of these results are doubtful; see the notes after them.", "structure": {"cell": {"a": 5.438, "b": 5.718, "c": 6.779, "alpha": 107.44, "beta": 97.22, "gamma": 108.65}, "sites": [["Ca", "2i", 0.3479, 0.6987, 0.2391], ["Mg", "1a", 0, 0, 0], ["H", "2i", 0.0803, 0.1698, 0.6831], ["H", "2i", 0.1457, 0.1231, 0.3974], ["P", "2i", 0.3359, 0.6658, 0.7559], ["O", "2i", 0.0686, 0.9497, 0.2779], ["O", "2i", 0.1063, 0.666, 0.8719], ["O", "2i", 0.2799, 0.3769, 0.6144], ["O", "2i", 0.3655, 0.8425, 0.6244], ["O", "2i", 0.4038, 0.2543, 0.0713]], "relaxed_in": "r²SCAN", "starting_structure": "a measured one from the Crystallography Open Database"}, "values": {"stable_charges": null, "transition_levels": null, "formation_energy_with_fermi_level_at_valence_band_top_eV": null, "formation_energy_with_fermi_level_in_mid_gap_eV": null}, "ground_state": {"method": "r²SCAN", "program": "our DFT code", "energy_above_hull_meV_per_atom": 0, "magnetic_order": "none"}, "notes_on_the_results": {"notes": ["The band edges are HSE06's, by our DFT code, 7.5 eV apart. Aligned by the mean electrostatic potential, HSE06's valence-band top lies 0.83 eV below r²SCAN's, and its conduction-band bottom 0.30 eV above r²SCAN's, whose gap is 6.35 eV with the supercell's settings. Unless it is said below, a deep level stays put while those edges move, so its depth changes by that edge's shift.", "The defect's levels aren't settled, since at a charge of +2 and +1 a run didn't finish or didn't settle.", "The study goes on without counting those runs of the defect, so none of the numbers below is settled. That leaves no calculated state at a charge of +2, though one there may be stable. It may lie far lower, so any formation energy below may be far too high, and any charge beyond those that were calculated is a guess. As the Fermi level rises through the gap, the defect's charge goes from +1 to 0. (+1/0) lies 3.79 eV above the valence-band top and 3.69 eV below the conduction-band bottom.", "At a charge of 0, it has 8 O at 2.39 to 2.67 Å and 2 H at 2.75 to 2.89 Å, where Ca had 8 O at 2.36 to 2.67 Å and 2 H at 2.73 to 2.89 Å. At a charge of +1, with one unpaired electron and 93% of the atoms' spin on one Yb, it has 8 O at 2.29 to 2.54 Å and 1 H at 2.75 Å, where Ca had 8 O at 2.36 to 2.67 Å and 1 H at 2.73 Å.", "Formation energy, not settled: 1.19 eV with the Fermi level in mid-gap (−2.55 eV at the valence-band top and 1.24 eV at the conduction-band bottom), under the conditions of growth that favour the defect most, with chemical potentials, counted from the elements at 0 K, of −6.41 eV for Yb and −5.70 eV for Ca, in equilibrium with H₂ gas at 1000 K and 1 bar, solid Ca₅(PO₄)₃(OH) from the Materials Project, solid YbPO₄ from the Materials Project, solid Mg₂(PO₄)(OH)·3H₂O from the Materials Project and solid Mg₇(PO₄)₂(OH)₈ from the Materials Project. Where the energy is below zero, the defect would form until it had moved the Fermi level.", "At a charge of 0 the defect can capture a hole from the valence-band top, which frees 3.79 eV. Its luminescence isn't settled, since its levels aren't, so these numbers are only for information. The atoms then move, by 2.1 amu^½ Å in mass-weighted distance, and give 0.99 eV to phonons, so the emission peaks at 2.80 eV. Of that relaxation, 0.45 eV is the correction for the cell's size, mostly for the ions' polarisation beyond it. The motion and its forces are only those within the cell. By the forces that set off that motion, the phonons' mean energy is 81 meV, and so the Huang–Rhys factor is 12. That makes the band 0.67 eV wide at half its height in the cold, and 0.70 eV at 300 K. The two states' parabolas cross 2.0 eV up, which is the classical barrier to capture without light. Any error in HSE06's gap passes into these energies.", "At a charge of +2 and +1 at least one starting structure didn't settle, or rearranged the whole cell, and is left out. Where Yb has a partly filled d or f shell, its levels are less sure, since r²SCAN misplaces such a shell. Spin–orbit coupling is left out, though it is strong in the f shell of Yb."]}, "run_times": {"this_property": ["Our DFT code, r²SCAN single point (19 atoms, 60 k-points): 15 s on 4 vCPUs (Intel Xeon).", "Our DFT code, HSE06 single point with band energies (19 atoms, 36 k-points, bands at 1 k-point): 45 s on 16 vCPUs (Intel Xeon).", "Our DFT code, r²SCAN single point with band energies (19 atoms, 120 k-points, bands at 4 k-points): 6 s on 16 vCPUs (Intel Xeon).", "Our DFT code, r²SCAN DFPT Γ-point phonons, permittivity and Born charges with their ground state (19 atoms, 60 k-points, further k-points of its own for the field's response): 32 s on 16 vCPUs (AMD EPYC).", "pydefect, finite-size charge corrections, 12 runs: 2 to 4 s each on 4 vCPUs, summing to 31 s.", "Its runs, timed or not, include those on the perfect crystal, and any on an element, but not those behind its hull of competing phases."]}}